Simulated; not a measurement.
{"formula": "TiRhBi", "space_group": "F-43m", "property": "quasiparticle band gap", "method": {"name": "G₀W₀ from r²SCAN, without phonons or spin–orbit coupling, but for the values that name the coupling", "program": "dft", "known_error": "In our tests on nine simple compounds of Tl, Pb or Bi, G₀W₀ from r²SCAN was 0.3 eV too wide on average with spin–orbit coupling."}, "notes": ["For the gap with spin–orbit coupling, each band edge is moved as the coupling moves it in r²SCAN.", "The DFT code gives the quasiparticle levels, and our own scripts extrapolate them in plane waves and k-points and interpolate them onto a denser mesh of k-points.", "Coordinates of k are in the reciprocal axes of the conventional cell."], "structure": {"cell": {"a": 6.231}, "sites": [["Ti", "4a", 0, 0, 0], ["Rh", "4c", 0.25, 0.25, 0.25], ["Bi", "4b", 0.5, 0.5, 0.5]], "relaxed_in": "r²SCAN", "starting_structure": "a calculated one from the Open Quantum Materials Database"}, "values": {"band_gap_eV": 1.03, "gap_type": "indirect", "valence_top_at": "Γ", "conduction_bottom_at": "X", "least_direct_gap_eV": 1.64, "least_direct_gap_at": "near k = (0.17, 0.17, 0)", "numerical_error_eV": 0.07, "quasiparticle_weight_at_valence_top": 0.7, "quasiparticle_weight_at_conduction_bottom": 0.67, "gap_between_the_same_states_in_r²SCAN_eV": 0.91, "gap_between_the_same_states_with_bare_exchange_eV": 5.8, "band_gap_with_spin_orbit_eV": 0.99, "least_direct_gap_with_spin_orbit_eV": 1.6}, "ground_state": {"method": "r²SCAN", "program": "dft", "energy_above_hull_meV_per_atom": 0, "band_gap_eV": 0.91, "band_gap_with_spin_orbit_eV": 0.87, "magnetic_order": "none"}, "notes_on_the_results": {"notes": ["On 343 k-points, with the screening and the empty bands cut off at 100 eV, G₀W₀'s gap is an unconverged 1.09 eV. Extrapolating the mesh, from 128 and 343 points, changes that by +0.02 eV. Extrapolating the basis, by runs with harder PAW files and cutoffs of up to 600 eV on a coarser mesh, changes it by −0.08 eV. The numerical error is about ±0.07 eV, mostly from the basis."]}, "run_times": {"this_property": ["G₀W₀@r²SCAN quasiparticle energies with their ground state, 6 runs (3 atoms): from 6 s (2×2×2 k-mesh, 159 bands, 100 eV screening cutoff) to 1.8 min (2×2×2 k-mesh, 2,044 bands, 600 eV screening cutoff) on 4 vCPUs (Intel Xeon), summing to 3.4 min.", "r²SCAN single point with band energies, 2 runs (3 atoms, 7×7×7 k-mesh): 3 s (bands at 24 k-points) and 4 s (bands at 1 k-point) on 4 vCPUs (Intel Xeon).", "r²SCAN+SOC single point with band energies (3 atoms, 6×6×6 k-mesh, with a search for the band edges over many further k-points): 13 s on 4 vCPUs (Intel Xeon).", "Together these used 15 vCPU-minutes."]}}